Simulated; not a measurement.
{"formula": "Cs2RbHoF6", "space_group": "P2_1/c", "property": "effective masses", "method": {"name": "r²SCAN without spin–orbit coupling or phonons, as the bare bands' conductivity masses, averaged over each edge's carriers at 300 K", "program": "Our DFT code and BoltzTraP2 26.3.1"}, "notes": ["A carrier's mass is the harmonic mean over directions.", "The distance to the next band is the least at one k-point, among the states within 0.1 eV of the edge.", "Real 4f levels, which are left out, can lie within the gap, and then take the place of a band edge.", "Coordinates of k are in the reciprocal axes of the conventional cell.", "The remaining notes are on the crystal's structure and ground state.", "Ho is calculated as trivalent, with its 4f electrons held in the core, so their moment and levels are left out. Its PAW file is pslibrary's, regenerated with an added f projector that was set by agreement with VASP.", "The gap in r²SCAN is usually too narrow, but the 4f levels that are left out, above all Pr's and Tb's, can really lie inside a wide gap, and make the real one narrower still."], "caution": "Some of these results are doubtful; see the notes after them.", "values": {"electron_mass_mₑ": 0.49, "electron_masses_by_direction_mₑ": {"at 7° from a": 0.5, "across that direction": 0.48}, "electron_density_of_states_mass_mₑ": 0.48, "effective_density_of_conduction_states_at_300_K_per_cm3": 8.4e+18, "conduction_bottom_at": "Γ", "distance_to_the_next_conduction_band_eV": 1.31, "hole_mass_mₑ": 34, "hole_masses_by_direction_mₑ": {"along b": 29, "at 19° from c": 32, "at 19° from the normal to the bc plane": 44}, "hole_density_of_states_mass_mₑ": 31, "effective_density_of_valence_states_at_300_K_per_cm3": 4.3e+21, "valence_top_at": "zone-boundary point k = (0.5, 0, 0)", "distance_to_the_next_valence_band_eV": 0.0}, "structure": {"cell": {"a": 6.793, "b": 6.802, "c": 11.712, "beta": 125.14}, "sites": [["Cs", "4e", 0.2565, 0.0269, 0.7502], ["Rb", "2a", 0, 0, 0], ["Ho", "2d", 0.5, 0, 0.5], ["F", "4e", 0.2121, 0.0213, 0.2806], ["F", "4e", 0.2845, 0.6919, 0.0334], ["F", "4e", 0.3532, 0.2492, 0.0405]], "relaxed_in": "r²SCAN", "starting_structure": "a calculated one from the Alexandria database"}, "ground_state": {"method": "r²SCAN", "program": "our DFT code", "energy_above_hull_meV_per_atom": 0, "magnetic_order_without_4f_moments": "none"}, "notes_on_the_results": {"notes": ["A check of the slopes at some points suggests that the interpolation makes the holes about 12% too heavy.", "The remaining notes are on the crystal's structure and ground state.", "Learned potentials relaxed some other structures of this formula and put them higher, and DFT didn't calculate them, so one may still be lower."], "on_the_method": {"known_error": "We have no test on bands as narrow as its holes', whose masses depend strongly on the functional, and whose real carriers often hop as small polarons."}}, "run_times": {"this_property": ["Our DFT code, r²SCAN single point with band energies, 6 runs (20 atoms, 24 k-points): from 10 s (bands at 40 k-points) to 41 s (bands at 320 k-points) on 16 vCPUs, summing to 2.2 min.", "BoltzTraP2, band interpolation and Boltzmann transport (20 atoms, 23 bands, 548 irreducible k-points): 23 s on 4 vCPUs (AMD EPYC).", "Together these used 38 vCPU-minutes."]}}